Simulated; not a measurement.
{"formula": "Ba2Bi2O2Se3", "space_group": "C2/m", "property": "phonon spectrum", "method": {"name": "harmonic phonons by finite displacements in r²SCAN+rVV10", "program": "The DFT code for the forces and phonopy 4.13 for the interpolation, with our own scripts for the force constants and sums", "known_error": "In our tests of r²SCAN on insulators without moments, the highest optical frequency at Γ, without any longitudinal shift, was typically 1.3% from the measured one (91 crystals) and the entropy at 298 K 1.2% (62), with nine in ten within about 6 and 4%, but one soft polar mode was 30% too low."}, "notes": ["The force constants are from frozen waves at 6 distinct wavevectors, on a superlattice that is at least 8 Å across.", "The LO–TO splitting is from Born charges and ε∞ found by perturbation theory with r²SCAN.", "The optical frequencies at Γ are without the shift of the longitudinal modes.", "On a superlattice under 10 Å across the displacements may be off by 5% or more, since it has few of the long waves on which they rest.", "The sums over the modes are given whether or not the crystal survives to each temperature, and leave out anharmonicity and thermal expansion.", "An instability between the calculated wavevectors could be missed, as could a weak one to a uniform strain.", "The Debye temperature is that of a Debye spectrum with the same mean frequency, and can lie far from the usual one, which rests on the sound waves.", "The dispersion's lines are in the reciprocal axes of the conventional cell, and run from Γ up to the wave that doubles the primitive cell. A point with * is interpolated, which is least sure for the lowest branches, and can make a real mode imaginary. At ζ = 0 the longitudinal modes have their shift for that direction. On a superlattice under 10 Å across, a low mode with * can be off by half or more, as one was in our test of HfVGe.", "Wavevectors q are in the reciprocal axes of the conventional cell.", "The vibrations are calculated without spin–orbit coupling, which can shift them with such heavy atoms.", "The remaining notes are on the crystal's structure and ground state.", "Without spin–orbit coupling, the gap in r²SCAN+rVV10 of a compound of Pb, Bi or Po can be far wider than the real one, as it is in PbTe and Bi₂Te₃.", "With spin–orbit coupling a gap in r²SCAN+rVV10 is usually too narrow, so it needn't be nearer the real one than the gap without."], "structure": {"cell": {"a": 13.905, "b": 4.18, "c": 9.781, "beta": 123.6}, "sites": [["Ba", "4i", 0.0989, 0, 0.3963], ["Bi", "4i", 0.3135, 0, 0.8668], ["O", "4i", 0.3138, 0, 0.6543], ["Se", "2a", 0, 0, 0], ["Se", "4i", 0.3611, 0, 0.2709]], "relaxed_in": "r²SCAN+rVV10", "starting_structure": "a measured one from the Crystallography Open Database"}, "values": {"has_imaginary_modes": false, "highest_frequency_cm-1": 569, "optical_frequencies_at_gamma_cm-1": [50, 56, 63, 69, 69, 78, 81, 86, 89, 103, 107, 110, 127, 135, 136, 140, 156, 160, 276, 282, 291, 302, 504, 545], "highest_longitudinal_frequency_at_gamma_cm-1": 569, "frequencies_at_zone_boundary_cm-1": {"q = (1, 0, 0)": [30, 40, 42, 46, 64, 65, 68, 69, 73, 80, 83, 89, 91, 112, 115, 125, 135, 135, 139, 165, 172, 278, 280, 290, 328, 520, 550], "q = (0, 0, 1/2)": [30, 34, 37, 40, 56, 62, 67, 71, 82, 82, 83, 93, 99, 112, 112, 134, 135, 136, 155, 155, 166, 277, 278, 289, 322, 537, 552], "q = (1, 0, 1/2)": [31, 33, 51, 51, 60, 61, 64, 65, 66, 79, 79, 84, 105, 111, 115, 131, 134, 143, 144, 159, 170, 276, 285, 292, 312, 530, 553], "q = (1/2, 1/2, 0)": [42, 55, 58, 66, 67, 69, 72, 82, 82, 91, 92, 96, 107, 110, 128, 130, 135, 137, 142, 144, 152, 270, 272, 324, 331, 507, 510], "q = (1/2, 1/2, 1/2)": [43, 54, 56, 63, 66, 74, 74, 81, 83, 89, 92, 101, 105, 108, 122, 128, 132, 138, 142, 146, 153, 268, 273, 324, 330, 510, 511]}, "dispersion_cm-1": {"(ζ, 0, 0)": {"ζ = 0": [0, 0, 0, 50, 56, 68, 69, 69, 78, 81, 86, 89, 107, 110, 110, 135, 136, 137, 155, 160, 176, 276, 282, 291, 331, 504, 545], "ζ = 1/2*": [17, 27, 46, 47, 51, 63, 65, 68, 77, 79, 81, 87, 103, 113, 114, 130, 135, 141, 148, 160, 175, 277, 281, 291, 330, 510, 549], "ζ = 1": [30, 40, 42, 46, 64, 65, 68, 69, 73, 80, 83, 89, 91, 112, 115, 125, 135, 135, 139, 165, 172, 278, 280, 290, 328, 520, 550]}, "(0, ζ, 0)": {"ζ = 0": [0, 0, 0, 50, 63, 66, 69, 69, 81, 86, 89, 103, 107, 110, 127, 135, 136, 140, 156, 160, 162, 282, 291, 302, 310, 504, 545], "ζ = 1/2*": [44, 51, 58, 66, 68, 73, 73, 81, 83, 84, 97, 98, 103, 114, 120, 129, 135, 137, 143, 144, 154, 270, 272, 324, 331, 506, 511], "ζ = 1": [30, 40, 42, 46, 64, 65, 68, 69, 73, 80, 83, 89, 91, 112, 115, 125, 135, 135, 139, 165, 172, 278, 280, 290, 328, 520, 550]}, "(0, 0, ζ)": {"ζ = 0": [0, 0, 0, 50, 56, 69, 69, 72, 78, 81, 86, 91, 105, 107, 110, 135, 136, 140, 150, 160, 166, 276, 282, 291, 316, 544, 545], "ζ = 1/4*": [18, 19, 34, 45, 55, 60, 69, 74, 82, 82, 88, 90, 99, 111, 111, 134, 136, 138, 151, 159, 166, 277, 279, 290, 319, 539, 550], "ζ = 1/2": [30, 34, 37, 40, 56, 62, 67, 71, 82, 82, 83, 93, 99, 112, 112, 134, 135, 136, 155, 155, 166, 277, 278, 289, 322, 537, 552]}}, "density_of_states": {"bin_width_cm-1": 40, "percent_of_modes": [3, 27, 23, 23, 2, 0, 5, 5, 4, 0, 0, 0, 4, 3, 0]}, "mean_frequency_cm-1": 157, "mean_frequency_by_element_cm-1": {"Ba": 98, "Bi": 86, "O": 357, "Se": 111}, "debye_temperature_of_the_mean_frequency_K": 302, "widest_gap_cm-1": 168, "branch_groups": [{"branches": 21, "range_cm-1": [0, 176], "kinetic_energy_percent": {"Se": 43, "Ba": 28, "Bi": 28}}, {"branches": 4, "range_cm-1": [267, 332], "kinetic_energy_percent": {"O": 96}}, {"branches": 2, "range_cm-1": [500, 569], "kinetic_energy_percent": {"O": 95}}], "zero_point_energy_meV_per_atom": 29.3, "vibrational_free_energy_meV_per_atom": {"50 K": 28, "100 K": 22, "200 K": -3, "298 K": -39, "600 K": -191, "1000 K": -451}, "vibrational_entropy_J_per_K_mol_atoms": {"50 K": 6.7, "100 K": 16.6, "200 K": 30.3, "298 K": 39.3, "600 K": 56.1, "1000 K": 68.7}, "isochoric_heat_capacity_J_per_K_mol_atoms": {"50 K": 10.9, "100 K": 17.4, "200 K": 21.8, "298 K": 23.3, "600 K": 24.5, "1000 K": 24.8}, "isochoric_specific_heat_at_298_K_J_per_g_K": 0.218, "mean_on_site_force_constant_N_per_m": {"Ba": 91, "Bi": 149, "O": 134, "Se": 64}, "rms_displacement_along_one_axis_at_298_K_Å": {"Ba": 0.1, "Bi": 0.101, "O": 0.105, "Se": 0.112}, "rms_displacement_along_one_axis_at_0_K_Å": {"Ba": 0.039, "Bi": 0.035, "O": 0.061, "Se": 0.047}, "rms_displacement_by_axis_at_298_K_Å": {"Ba": {"a": 0.101, "b": 0.097, "c": 0.107}, "Bi": {"a": 0.108, "b": 0.099, "c": 0.098}, "O": {"a": 0.109, "b": 0.103, "c": 0.102}, "Se": {"a": 0.111, "b": 0.099, "c": 0.137}}}, "ground_state": {"method": "r²SCAN+rVV10", "program": "dft", "energy_above_hull_meV_per_atom": 0, "magnetic_order": "none"}, "notes_on_the_results": {"notes": ["The zone's boundary is listed only where a wave doubles the cell. The softest mode there has 45% of its kinetic energy on Bi, 44% on Se and 11% on Ba. Se moves furthest.", "The remaining notes are on the crystal's structure and ground state.", "The crystal's relaxation began in space group P2_1/c with 18 atoms in the primitive cell, and ended within 0.03 Å of the higher symmetry of space group C2/m."]}, "run_times": {"this_property": ["r²SCAN+rVV10 single point, 81 runs: from 12 s to 41 s (both of those: 9 atoms, 128 k-points) on 16 vCPUs, summing to 33 min.", "r²SCAN DFPT permittivity and Born charges with their ground state (9 atoms, 81 k-points, further k-points of its own for the field's response): 65 s on 16 vCPUs (AMD EPYC).", "phonopy, phonon spectrum and thermal properties from given force constants (9 atoms): 2 s on 4 vCPUs (AMD EPYC).", "phonopy, phonon density of states from given force constants (9 atoms): 2 s on 4 vCPUs (AMD EPYC).", "phonopy, phonon dispersion from given force constants (9 atoms): 1 s on 4 vCPUs (AMD EPYC).", "Together these used 9.1 vCPU-hours."]}}